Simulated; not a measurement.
{"formula": "Co3Ni2Rh", "space_group": "Fddd", "property": "band gap", "method": {"name": "HSE06, without phonons or spin–orbit coupling", "program": "dft", "known_error": "In our tests HSE06 closed several narrow gaps, of up to 0.3 eV, and an optical one of 0.75 eV. A zero can also be false where the real crystal has a lower symmetry."}, "notes": ["The remaining notes are on the crystal's structure and ground state.", "r²SCAN puts the magnetic metals Cr, Fe and Co too low in energy beside many of their compounds, so one that has been made can seem unstable, most of all where that element is among its competing phases.", "r²SCAN can give a metal moments that are too large, or that the real one lacks, and can choose the wrong order."], "caution": "The crystal's structure or ground state is in some doubt; see the notes after the results.", "structure": {"origin_choice": 2, "cell": {"a": 5.12, "b": 6.932, "c": 15.343}, "sites": [["Co", "8a", 0.125, 0.125, 0.125], ["Co", "16g", 0.125, 0.125, 0.4572], ["Ni", "16g", 0.125, 0.125, 0.2881], ["Rh", "8b", 0.125, 0.125, 0.625]], "relaxed_in": "r²SCAN", "starting_structure": "a calculated one from the Alexandria database"}, "values": {"band_gap_eV": 0.0}, "ground_state": {"method": "r²SCAN", "program": "dft", "energy_above_hull_meV_per_atom": 30, "band_gap_eV": 0.0, "magnetic_order": "ferromagnetic"}, "notes_on_the_results": {"notes": ["Neither spin has a gap at the Fermi level in HSE06.", "The remaining notes are on the crystal's structure and ground state.", "The ground state leaves out spin–orbit coupling, which is strong on Rh, and can change or remove the moments, and with them the order and any gap."]}, "run_times": {"this_property": ["HSE06 single point with band energies (12 atoms, 135 k-points, bands at 13 k-points, spin-polarised): 86 s on 16 vCPUs (AMD EPYC).", "HSE06 single point (12 atoms, 135 k-points, spin-polarised): 76 s on 16 vCPUs (AMD EPYC).", "Together these used 43 vCPU-minutes."]}}